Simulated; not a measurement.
{"formula": "Tl2ZnSiTe4", "space_group": "I-42m", "property": "band gap", "method": {"name": "HSE06, without phonons or spin–orbit coupling, but for the values that name the coupling", "program": "dft", "known_error": "In our tests on 56 compounds of Tl, Pb or Bi, HSE06 without spin–orbit coupling missed the measured gap by 0.5 eV on average, and was usually too wide."}, "notes": ["The change that spin–orbit coupling makes to the gap is from HSE06 made self-consistent with it.", "In our tests on 16 gaps under 4 eV, HSE06 with the coupling was 0.2 eV narrower than measured on average, and it can be 1 eV narrower in an ionic crystal.", "Coordinates of k are in the reciprocal axes of the conventional cell.", "The remaining notes are on the crystal's structure and ground state.", "The ground state's two gaps alone don't show whether spin–orbit coupling has inverted the bands."], "values": {"band_gap_eV": 0.88, "gap_type": "direct", "valence_top_at": "zone-boundary point k = (1, 0, 0)", "conduction_bottom_at": "zone-boundary point k = (1, 0, 0)", "least_direct_gap_eV": 0.88, "band_gap_with_spin_orbit_eV": 0.66, "gap_type_with_spin_orbit": "indirect, but nearly direct", "least_direct_gap_with_spin_orbit_eV": 0.68}, "structure": {"cell": {"a": 8.449, "c": 6.776}, "sites": [["Tl", "4c", 0, 0.5, 0], ["Zn", "2a", 0, 0, 0], ["Si", "2b", 0, 0, 0.5], ["Te", "8i", 0.1658, 0.1658, 0.2654]], "relaxed_in": "r²SCAN+rVV10", "starting_structure": "a calculated one, made by putting other elements into a structure from the Materials Project or the Crystallography Open Database and relaxing it with the learned potential PET-OMat"}, "ground_state": {"method": "r²SCAN+rVV10", "program": "dft", "energy_above_hull_meV_per_atom": 0, "band_gap_eV": 0.75, "band_gap_with_spin_orbit_eV": 0.52, "magnetic_order": "none"}, "notes_on_the_results": {"notes": ["The valence bands are as high at a point near k = (0, 0, 0.79), to within 0.01 eV."]}, "run_times": {"this_property": ["HSE06 single point with band energies, 2 runs (8 atoms): 16 s (45 k-points, bands at 4 k-points) and 61 s (4×4×4 k-mesh, bands at 3 k-points) on 16 vCPUs.", "HSE06+SOC single point with band energies (8 atoms, 45 k-points, bands at 3 k-points): 4.0 min on 16 vCPUs (Intel Xeon).", "Together these used 85 vCPU-minutes."]}}